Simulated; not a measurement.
{"formula": "K2NaAlO3", "space_group": "Cmme", "property": "band gap", "method": {"name": "HSE06, without phonons or spin–orbit coupling, but for the values that name the coupling", "program": "dft", "known_error": "In our tests on crystals other than halides to which it gave 4 to 6 eV, HSE06 missed 14 measured band gaps by 0.4 eV on average, nearly always too narrow, and 28 edges of absorption by as much, either way."}, "notes": ["Coordinates of k are in the reciprocal axes of the conventional cell."], "structure": {"cell": {"a": 5.886, "b": 10.966, "c": 6.58}, "sites": [["K", "4a", 0.25, 0, 0], ["K", "4g", 0, 0.25, 0.3509], ["Na", "4b", 0.25, 0, 0.5], ["Al", "4g", 0, 0.25, 0.842], ["O", "4e", 0.25, 0.25, 0], ["O", "8m", 0, 0.115, 0.6965]], "relaxed_in": "r²SCAN", "starting_structure": "a calculated one, made by putting other elements into a structure from the Materials Project or the Crystallography Open Database and relaxing it with the learned potential PET-OMat"}, "values": {"band_gap_eV": 4.76, "gap_type": "indirect", "valence_top_at": "zone-boundary point k = (0, 1, 0.5)", "conduction_bottom_at": "Γ", "least_direct_gap_eV": 4.9, "least_direct_gap_at": "Γ", "band_gap_with_spin_orbit_eV": 4.76}, "ground_state": {"method": "r²SCAN", "program": "dft", "energy_above_hull_meV_per_atom": 0, "band_gap_eV": 3.83, "magnetic_order": "none"}, "notes_on_the_results": {"notes": ["Spin–orbit coupling doesn't change the gap in r²SCAN on this structure, and so is taken not to change HSE06's."]}, "run_times": {"this_property": ["HSE06 single point with band energies (14 atoms, 36 k-points, bands at 4 k-points): 11 s on 16 vCPUs (AMD EPYC).", "r²SCAN+SOC single point with band energies (14 atoms, 48 k-points, with a search for the band edges over many further k-points): 8 s on 16 vCPUs (Intel Xeon).", "Together these used 5.1 vCPU-minutes.", "Of these, the runs added for a study of the band edges with spin–orbit coupling (methods run: r²SCAN+SOC) used 2.1 vCPU-minutes.", "A calculation may also rest on runs that weren't added for it."]}}